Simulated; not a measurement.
{"formula": "K6Au2I3Cl", "space_group": "C2/m", "property": "Mössbauer parameters", "of": {"nucleus": "197Au"}, "method": {"name": "r²SCAN+rVV10", "program": "dft", "known_error": "Those of linear gold(I) were 11 to 38% too small, and those of square-planar gold(III) up to 1.9 mm/s off, most of all where the measured one is near zero."}, "notes": ["Spin–orbit coupling is left out, which can move the gradients at and beside Au and I. In our tests it moved some heavy elements' by next to nothing, and Bi's in Bi₂Se₃ by over half.", "The line was fitted to shifts from −1.47 to +2.45 mm/s, so one outside that range may be further off.", "The remaining notes are on the crystal's structure and ground state.", "In our tests on compounds of Rh, Ir, Pd, Pt or Au with oxygen or a halogen, the gap in r²SCAN+rVV10 was typically 30 to 50% narrower than HSE06's, which may itself be too wide.", "With spin–orbit coupling a gap in r²SCAN+rVV10 is usually too narrow, so it needn't be nearer the real one than the gap without."], "values": {"sites": {"Au": {"isomer_shift_mm_per_s": null, "quadrupole_splitting_mm_per_s": -0.32, "Vzz_1e21_V_per_m2": -3.06, "asymmetry": 0.06, "Vzz_axis": "at 57° to its shortest bond (to K)"}}}, "structure": {"cell": {"a": 8.278, "b": 14.324, "c": 8.212, "beta": 109.61}, "sites": [["K", "4i", 0.2558, 0, 0.2325], ["K", "8j", 0.237, 0.339, 0.2284], ["Au", "4g", 0, 0.1657, 0], ["I", "2c", 0, 0, 0.5], ["I", "4h", 0, 0.3289, 0.5], ["Cl", "2b", 0, 0.5, 0]], "relaxed_in": "r²SCAN+rVV10", "starting_structure": "a calculated one from the Alexandria database"}, "ground_state": {"method": "r²SCAN+rVV10", "program": "dft", "energy_above_hull_meV_per_atom": 58, "magnetic_order": "none"}, "notes_on_the_results": {"notes": ["The parameters are for atoms at rest. Velocities are for the γ ray of 77.3 keV. The splitting has the sign of eQVzz, for the ground level's tabulated quadrupole moment Q of +547 mb (Stone, IAEA, INDC(NDS)-0833, 2021).", "At Au the isomer shift comes out as +8.59 mm/s.", "By Löwdin's projections in the DFT code, Au's d orbitals hold 9.96 electrons, and dxy + dx²−y² − (dxz + dyz)/2 − dz² is 0.00, with z along the axis of Vzz. These counts move charge from anions to cations, so they compare only between sites with like neighbours, and to about 0.03 electron. A positive imbalance makes Vzz more positive, but uneven p orbitals, which aren't counted, often outweigh it.", "The isomer shift is against a source in Pt, from the density at the nucleus by a straight line that is fitted to the measured shifts of 12 sites. It misses those by nearly a fifth of their range, so the shift isn't given as a value."]}, "run_times": {"this_property": ["r²SCAN+rVV10 single point with electric field gradients (12 atoms, 100 k-points): 41 s on 4 vCPUs (Intel Xeon).", "r²SCAN+rVV10 single point (12 atoms, 100 k-points): 23 s on 16 vCPUs (Intel Xeon).", "Together these used 8.9 vCPU-minutes."]}}